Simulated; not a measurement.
{"formula": "Y2MgN", "space_group": "P6_3/mmc", "property": "optical response and colour of a metal", "method": {"name": "r²SCAN", "program": "dft", "known_error": "In our tests on 21 metals, its reflectance near 633 nm missed the measured one by 4 percentage points in the median, but by 19 to 28 in copper, TiN and AuAl₂, and in an earlier test by 38 in VN."}, "notes": ["The spectrum is that of independent particles, without local fields or spin–orbit coupling. The free electrons' damping isn't calculated, but taken as 0.1 eV. The transitions between bands are smeared by 0.1 eV, and their lifetimes, which would smooth peaks and dips, are left out.", "A reflectance is a flat surface's at normal incidence, and the colour is that of its mirror reflection in daylight. They and ε are means over polarisations. The film is free-standing and has that mean ε, and the sunlight is AM1.5G. The sphere is far smaller than the wavelength, and a value for a range is a mean over photon energy.", "These are the figures of the magnetic order that is given, and can change much with that order. The plasma energy and colour can be far off if the moments are false.", "The lowest plasmon is taken as the first energy at which ε₁ rises through zero with an ε₂ under 2, or under 5 if that zero is sharp. The strongest peak of energy loss can lie far higher. Over 8 eV ε₁ often grazes zero, so the plasmon can be many eV wide, and another zero could have counted. Its energy hasn't been tested against measurement."], "caution": "The crystal's structure or ground state is in some doubt; see the notes after the results.", "values": {"unscreened_plasma_energy_of_free_electrons_eV": 2.64, "least_unscreened_plasma_energy_over_polarisations_eV": 0.61, "polarisation_of_plasmon_and_onset": "across c", "lowest_plasmon_eV": 12.09, "interband_onset_eV": null, "reflectance_percent": {"450 nm": 44, "550 nm": 52, "633 nm": 63, "650 nm": 64}, "permittivity_at_633_nm": {"ε1": -3.9, "ε2": 10}, "interband_ε2": {"0.5 eV": 64, "0.75 eV": 61, "1 eV": 35, "1.25 eV": 17, "1.5 eV": 16, "2 eV": 9.7, "3 eV": 5.4, "5 eV": 5.8}, "plasmonic_quality_−ε1/ε2_at_633_nm": 0.39, "colour_CIELAB": {"L*": 78, "a*": 5, "b*": 9, "C*": 11}, "sunlight_absorbed_by_an_opaque_piece_percent": 41, "daylight_through_a_10_nm_film_percent": 42, "width_of_hyperbolic_range_eV": 0.0, "absorption_of_a_small_sphere_in_water_um2_per_um3": {"400 to 700 nm": 37, "700 to 1350 nm": 5.2}, "mean_interband_ε2_from_800_to_2500_nm": 39}, "structure": {"cell": {"a": 3.478, "c": 16.866}, "sites": [["Y", "4f", "1/3", "2/3", 0.5788], ["Mg", "2c", "1/3", "2/3", 0.25], ["N", "2a", 0, 0, 0]], "relaxed_in": "r²SCAN", "starting_structure": "a calculated one from the Alexandria database"}, "ground_state": {"method": "r²SCAN", "program": "dft", "energy_above_hull_meV_per_atom": 112, "magnetic_order": "antiferromagnetic"}, "notes_on_the_results": {"notes": ["The free electrons' plasma energy is 2.64 eV (3.2 across c and 0.6 along c). The plasmon is given for light polarised across c, where the crystal conducts best. That polarisation's ε₁ first rises through zero at 0.34 eV, but with an ε₂ of 54 that is too damped to count as a plasmon. The lowest zero that is sharp, or has little loss, is the plasmon at 12.09 eV.", "Up to 8 eV, the mean ε₂ of the transitions between bands has local peaks of 75 at 0.6 eV and 5.9 at 4.9 eV. For light polarised across c, the ε₂ of the transitions between bands is already over 1 at 0.3 eV, the lowest energy that is looked at, so no onset is given. A clear window, in which it stays under 1 just above the plasmon, is looked for only where the plasmon lies under 5 eV.", "At 633 nm, by axis, ε is −7.3 + 5.3i across c and 3.0 + 19i along c. Depending on the polarisation, it reflects 69% across c and 51% along c, a contrast of 18 points.", "Between 0.5 and 5 eV, a small sphere of it in water absorbs with its most prominent peak at 3.40 eV, where its cross-section for each volume is 56 μm² per μm³ and ε is −2.7 + 4.5i for the polarisation that absorbs most. By 5 eV that cross-section has risen further, to 69. The sphere's plasmon needs ε₁ near −3.5 and a small ε₂.", "From 0.64 eV to 2.17 eV, ε₁ is negative for one polarisation and positive for another, and that is the widest of several such stretches. But to count as hyperbolic it has to be larger in size than ε₂ in both, and no such range is 0.05 eV wide. Within that stretch it comes nearest at 1.20 eV, where ε is −28 + 21i across c and 12 + 15i along c.", "The remaining notes are on the crystal's structure and ground state.", "Only some starts reach its moments, and DFT often gives such a metal moments that the real one lacks, so this one's may not be real."]}, "run_times": {"this_property": ["r²SCAN single point with independent-particle optics (8 atoms, 588 k-points, 71 empty bands, spin-polarised): 6.3 min on 16 vCPUs (AMD EPYC)."]}}